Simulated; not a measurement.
{"formula": "AgIn2AsSe2", "space_group": "I-4m2", "property": "surface energy and work function", "of": {"face": "(0 0 1)", "termination": "half a plane of Ag, with Se at 1.55 Å beneath it as cut"}, "method": {"name": "r²SCAN+rVV10 on a slab", "program": "dft", "known_error": "In our r²SCAN tests, work functions were 0.2 eV too low on average and up to 0.7 (37 faces of 16 crystals), and five elements' mean surface energies within 21% of measurement; compounds' are untested."}, "notes": ["The surface stress is rough: in our test on one face of a metal, it went from 0.8 to 1.9 N/m with the mesh and the thickness.", "The cut leaves half of one plane on each side, and a face that ends in a whole plane can have very different values.", "The cut breaks 11.1 Ag–Se (2.63 Å) bonds per nm², for the two new faces together.", "The slab is bare and stoichiometric. A learned potential (PET-OMat) chose its cut and starting positions, from which r²SCAN+rVV10 relaxed it. A reconstruction may have been missed, and no other thickness was tried.", "The remaining notes are on the crystal's structure and ground state.", "r²SCAN+rVV10 puts Cu's and Ag's filled d levels too high, so such a compound's gap is typically 0.6 to 1.1 eV too narrow, and can close."], "caution": "Some of these results are doubtful; see the notes after them.", "values": {"surface_energy_J_per_m2": 0.32, "work_function_eV": null, "tensile_surface_stress_averaged_over_directions_N_per_m": 0.2, "outer_atoms_move_out_from_slab_middle_A": {"Ag": -1.34}}, "structure": {"cell": {"a": 4.247, "c": 18.492}, "sites": [["Ag", "2a", 0, 0, 0], ["In", "4e", 0, 0, 0.3327], ["As", "2c", 0, 0.5, 0.25], ["Se", "4f", 0, 0.5, 0.5841]], "relaxed_in": "r²SCAN+rVV10", "starting_structure": "a calculated one, made by putting other elements into a structure from the Materials Project or the Crystallography Open Database and relaxing it with the learned potential PET-OMat", "slab": {"atoms": 24, "thickness_A": 18.5, "surface_cell": {"a": 6.01, "b": 6.01, "gamma": 90.0}}}, "ground_state": {"method": "r²SCAN+rVV10", "program": "dft", "energy_above_hull_meV_per_atom": 15, "magnetic_order": "none"}, "notes_on_the_results": {"notes": ["The crystal has next to no gap, but the slab has one of 0.63 eV, and its Fermi level is taken at the middle of that. So its levels are unreliable, and aren't given as values.", "Relaxing moves Ag atoms by up to 1.3 Å, so the values are of a face that has rearranged, and may no longer end as it was cut.", "The atoms of so soft a crystal can stay where the learned potential left them, with forces under the limit, so the outer atoms' moves are unsure."]}, "run_times": {"this_property": ["The learned potential PET-OMat, first guess at the structure, which DFT may not use (6 atoms): 9 s on 4 vCPUs (Intel Xeon).", "The learned potential PET-OMat, screening and relaxations of candidate slabs, 3 runs (at most 112 atoms): from 53 s (1 face) to 2.4 min (13 faces) on 16 vCPUs, summing to 4.5 min.", "r²SCAN+rVV10 relaxation in a fixed cell (24 atoms, 36 k-points, cell with vacuum, 4 steps): 22 s on 16 vCPUs (AMD EPYC).", "r²SCAN+rVV10 single point (24 atoms, 81 k-points, cell with vacuum): 2.4 min on 4 vCPUs (Intel Xeon Platinum 8488C).", "r²SCAN+rVV10 single point (12 atoms, 648 k-points): 30 s on 16 vCPUs (AMD EPYC).", "r²SCAN+rVV10 single point with band energies (24 atoms, 81 k-points, bands at 10 k-points, cell with vacuum): 44 s on 16 vCPUs (AMD EPYC).", "r²SCAN+rVV10 relaxation in a fixed cell, 3 runs (cell with vacuum, 6 steps): from 85 s (24 atoms, 36 k-points) to 3.1 min (48 atoms, 18 k-points) on 16 vCPUs (AMD EPYC), summing to 6.3 min.", "r²SCAN+rVV10 single point, 4 runs: from 50 s (12 atoms, 741 k-points) to 2.0 min (48 atoms, 39 k-points, cell with vacuum) on 16 vCPUs (AMD EPYC), summing to 5.9 min.", "r²SCAN+rVV10 single point (6 atoms, 1,248 k-points): 2.5 min on 4 vCPUs (AMD EPYC).", "Together these used 5.2 vCPU-hours.", "These runs were for 4 cuts of its faces together."]}}